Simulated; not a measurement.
{"formula": "Cs2Rb2PtO4", "space_group": "C2/m", "property": "effective masses", "method": {"name": "r²SCAN without spin–orbit coupling or phonons, as the bare bands' conductivity masses, averaged over each edge's carriers at 300 K", "program": "The DFT code and BoltzTraP2 26.3.1"}, "notes": ["A carrier's mass is the harmonic mean over directions.", "The distance to the next band is the least at one k-point, among the states within 0.1 eV of the edge.", "The masses are averaged over magnetic domains.", "Spin–orbit coupling on its heavy atoms can change the masses markedly.", "The moments are held in their order, which a real crystal may have lost at 300 K. Another order, even of nearly the same energy, can halve or double a heavy mass.", "Values are capped at 50 mₑ. A heavier mass is only rough, and the interpolation's noise can make it far too light.", "The remaining notes are on the crystal's structure and ground state.", "The magnetic orders were compared without spin–orbit coupling, which is strong on Pt, and can change which is lowest.", "r²SCAN can choose the wrong magnetic order, or give one to a crystal that really has none."], "caution": "Some of these results are doubtful; see the notes after them.", "structure": {"cell": {"a": 10.237, "b": 6.641, "c": 6.352, "beta": 108.76}, "sites": [["Cs", "4i", 0.3849, 0, 0.1702], ["Rb", "4i", 0.1913, 0, 0.5913], ["Pt", "2a", 0, 0, 0], ["O", "8j", 0.1104, 0.2068, 0.1932]], "relaxed_in": "r²SCAN", "starting_structure": "a calculated one, made by putting other elements into a structure from the Materials Project or the Crystallography Open Database and relaxing it with the learned potential PET-OMat"}, "values": {"electron_mass_mₑ": "over 50", "electron_masses_by_direction_mₑ": {"at 9° from a": "over 50", "along b": "over 50", "at 9° from the normal to the ab plane": "over 50"}, "electron_density_of_states_mass_mₑ": 22, "effective_density_of_conduction_states_at_300_K_per_cm3": 2.6e+21, "distance_to_the_next_conduction_band_of_its_spin_eV": 0.13, "hole_mass_mₑ": 9.3, "hole_masses_by_direction_mₑ": {"along a": 5.0, "along b": 9.1, "normal to the ab plane": "over 50"}, "hole_density_of_states_mass_mₑ": 8.2, "effective_density_of_valence_states_at_300_K_per_cm3": 5.9e+20, "distance_to_the_next_valence_band_of_its_spin_eV": 0.2}, "ground_state": {"method": "r²SCAN", "program": "dft", "energy_above_hull_meV_per_atom": 0, "magnetic_order": "antiferromagnetic"}, "notes_on_the_results": {"notes": ["Electrons: 88 mₑ at 9° from a, 180 along b and 240 at 9° from the normal to the ab plane, with a harmonic mean of 140. Their density-of-states mass, with all bands and valleys, is 21.9 mₑ. At the edge's own wavevector, the next band of its spin lies 0.32 eV higher. Among the states within 0.1 eV of the edge, that vertical distance falls to about 0.13 eV.", "Holes: 4.95 mₑ along a, 9.10 along b and 98 normal to the ab plane, with a harmonic mean of 9.31. Their density-of-states mass, with all bands and valleys, is 8.17 mₑ. At the edge's own wavevector, the next band of its spin lies 0.25 eV lower. Among the states within 0.1 eV of the edge, that vertical distance falls to about 0.20 eV.", "The gap of these bands, 0.29 eV, is well under HSE06's, 1.46, but HSE06 can overstate the gaps of such compounds, so either may be the nearer.", "The real crystal may be a metal, without these band edges.", "The magnetic cell is twice as large as the crystal's primitive cell. That folds the bands, so the next band can be the same one, brought from another wavevector.", "The remaining notes are on the crystal's structure and ground state.", "In its magnetic order, a distortion strains the crystal by up to 0.5% and shifts atoms by up to 0.05 Å, which is averaged out in the structure that is given.", "Without a U, the gap in r²SCAN of a compound with moments on an open d shell can be several times too narrow."], "on_the_method": {"known_error": "We have no test on magnets or on bands as narrow as its electrons' and holes', whose masses depend strongly on the functional, and whose real carriers often hop as small polarons."}}, "run_times": {"this_property": ["r²SCAN single point with band energies, 4 runs (18 atoms, 224 k-points, spin-polarised): from 60 s (bands at 320 k-points) to 2.5 min (bands at 76 k-points) on 16 vCPUs, summing to 7.4 min.", "BoltzTraP2, band interpolation and Boltzmann transport (18 atoms, 10 bands, 333 irreducible k-points): 5 s on 4 vCPUs (AMD EPYC).", "Together these used 2.0 vCPU-hours."]}}